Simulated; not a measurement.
{"formula": "YIn3S6", "space_group": "P2_1/m", "property": "doping limits", "method": {"name": "r²SCAN supercells of the charged native defects, at one k-point, corrected for their size, and set against HSE06's band edges", "program": "VASP 6.6.1, with our DFT code for the band edges and the permittivity, and pydefect 0.10.1 for the correction", "known_error": "Where two crystals' limits differed by 0.75 eV or more, the one with the lower value had reached the higher measured carrier density in 26 of 26 p-type pairs, mostly against three oxides, and 36 of 47 n-type ones, and in wide gaps the limits can be too hopeful by 0.7 eV or more."}, "notes": ["The limits are from vacancies of Y, In and S; interstitial Y, In and S; the antisites S on Y, S on In, Y on S, In on S and In on Y. Of the sites of S, only three were calculated. Net charges are in brackets, with any spin. With its electrons paired, each is taken at its usual charges, or, if it has none, at growing charges of both signs, up to one that is too great for it, and beyond 4 only as far as its ions' full charges lead. Unpaired electrons are tried where one of those states has a level for them. A listed state needn't be the defect's stable one anywhere in the gap, and at a high charge may include carriers that the host traps beside it. The supercell has 60 atoms, and its images lie 10.8 Å apart. There, at one mean-value k-point, away from Γ, VASP relaxed 117 defect structures with PBEsol, and then, with r²SCAN, each defect's best at each charge that it held. A relaxation stops, often at its first step in the second functional, once it is predicted to gain under 4 meV more in the first or 8 meV in the second, and that gain is counted. One that runs out of steps may have up to 50 meV left. The size correction (after Kumagai and Oba) uses a static permittivity of 17 to 22 by axis.", "A limit is the Fermi level at which the first of these native defects costs nothing, and says nothing of whether a dopant dissolves or is shallow.", "The remaining notes are on the crystal's structure and ground state.", "The gap in r²SCAN is typically 20 to 30% too narrow, by our tests."], "structure": {"cell": {"a": 10.85, "b": 3.852, "c": 11.221, "beta": 111.95}, "sites": [["Y", "2e", 0.2019, 0.25, 0.051], ["In", "2e", 0.334, 0.25, 0.4387], ["In", "2e", 0.5962, 0.25, 0.1692], ["In", "2e", 0.9824, 0.25, 0.7048], ["S", "2e", 0.1049, 0.25, 0.4515], ["S", "2e", 0.2396, 0.25, 0.7976], ["S", "2e", 0.5616, 0.25, 0.3961], ["S", "2e", 0.5895, 0.25, 0.9283], ["S", "2e", 0.7606, 0.25, 0.7449], ["S", "2e", 0.9631, 0.25, 0.101]], "relaxed_in": "r²SCAN", "starting_structure": "a calculated one from the Alexandria database"}, "values": {"host_band_gap_eV": 1.98, "p_type_limit_above_valence_band_eV": null, "n_type_limit_below_conduction_band_eV": 0.01, "growth_for_these_limits": "the best for each doping"}, "ground_state": {"method": "r²SCAN", "program": "our DFT code", "energy_above_hull_meV_per_atom": 34, "magnetic_order": "none"}, "notes_on_the_results": {"notes": ["Aligned by the mean electrostatic potential, HSE06's valence-band top lies 0.37 eV below r²SCAN's, and its conduction-band bottom 0.04 eV above r²SCAN's, whose gap is 1.57 eV with the supercell's settings. The chemical potentials are bounded by the crystal's competing phases, calculated in our DFT code with r²SCAN at 0 K. Any lower form of its own formula is ignored. These energies put the crystal 34 meV per atom above its competing phases of other formulas, so it is taken as level with them, which narrows the chemical potentials' range or fixes them.", "p-type limit: not settled, since the whole cell rearranged around one form of In on S (5+), which might pin first. The structures that did settle put it at 0.38 eV or more, counted from the valence-band top into the gap. With the Fermi level at that value, interstitial In (3+) costs nothing. This is with chemical potentials, counted from the elements at 0 K, of −6.02 eV for Y, −1.92 eV for In and 0.00 eV for S, in equilibrium with elemental S, solid In₂S₃ from the Materials Project and solid Y₂S₃ (structure by analogy).", "In that growth, with the Fermi level at the valence-band top, the formation energies, in the order in which the donors would pin it, are −1.13 eV for interstitial In (3+), −1.06 eV for interstitial Y (3+), −1.01 eV for S on Y (3+), −0.54 eV for the S vacancy (2+), −0.91 eV for Y on S (5+), −0.44 eV for S on In (3+), −0.07 eV for In on S (3+), −0.11 eV for In on S (5+), 0.59 eV for Y on S (4+, spin 1/2), 0.32 eV for interstitial In (2+, spin 1/2), 0.38 eV for S on In (2+, spin 1/2), 0.87 eV for Y on S (3+), 0.30 eV for S on In (+), 0.32 eV for S on Y (+), 1.42 eV for In on S (2+, spin 1/2), 2.91 eV for Y on S (2+, spin 1/2), 1.80 eV for interstitial In (+), 2.90 eV for In on S (+) and 4.29 eV for Y on S (+). Where a defect costs more at a greater charge, by these energies it never takes that charge with the Fermi level in the gap. Interstitial In (3+) has 6 S at 2.54 to 2.71 Å.", "n-type limit: 0.01 eV, counted from the conduction-band bottom into the gap. With the Fermi level there, the Y vacancy (3−) costs nothing. By HSE06's edges that is too near the edge to tell whether n-type doping is hindered. This is with chemical potentials, counted from the elements at 0 K, of −4.48 eV for Y, −0.38 eV for In and −1.03 eV for S, in equilibrium with solid In₂S₃ from the Materials Project, solid Y₂S₃ (structure by analogy) and solid InS from the Materials Project. The limit depends on how stable solid Y₂S₃ really is, for which only a predicted structure was used.", "In that growth, with the Fermi level at the conduction-band bottom, the formation energies, in the order in which the acceptors would pin it, are −0.03 eV for the Y vacancy (3−), 0.24 eV for the In vacancy (3−), 0.25 eV for In on Y (2−), 1.04 eV for the S vacancy (2−), 0.57 eV for In on Y (−, spin 1/2), 1.36 eV for the In vacancy (2−, spin 1/2), 1.41 eV for the Y vacancy (2−, spin 1/2), 2.85 eV for S on Y (3−), 3.14 eV for In on S (3−), 1.19 eV for the S vacancy (−, spin 1/2), 2.64 eV for interstitial S (2−), 4.82 eV for Y on S (3−), 1.69 eV for In on S (−), 3.38 eV for S on Y (2−, spin 1/2), 4.52 eV for Y on S (2−, spin 1/2), 2.87 eV for S on Y (−), 3.35 eV for Y on S (−) and 3.57 eV for interstitial S (−, spin 1/2). Where a defect costs more at a greater charge, by these energies it never takes that charge with the Fermi level in the gap. Around the Y vacancy (3−), its 8 nearest S (at first 2.75 to 3.02 Å away) move by up to 0.5 Å outwards.", "S on Y (5−), S on Y (4−) and In on S (2−) are left out, since each doesn't hold that charge here, and gives electrons to the conduction band or to distant atoms. A hole or an electron in a wide orbital that is made of a band's own states is taken to move with that band's edge from r²SCAN to HSE06. The formation energies above include that change, which is 0.04 eV for interstitial In (2+, spin 1/2), 0.37 eV for the Y vacancy (2−, spin 1/2), 0.07 eV for Y on S (3−), 0.04 eV for Y on S (2−, spin 1/2) and 0.07 eV for In on S (3−)."]}, "run_times": {"this_property": ["Our DFT code, r²SCAN single point (20 atoms, 24 k-points): 14 s on 4 vCPUs (Intel Xeon 6975P-C).", "Our DFT code, HSE06 single point with band energies (20 atoms, 30 k-points, bands at 3 k-points): 3.9 min on 16 vCPUs (AMD EPYC).", "Our DFT code, r²SCAN single point with band energies (20 atoms, 48 k-points, bands at 4 k-points): 21 s on 4 vCPUs (Intel Xeon).", "Our DFT code, r²SCAN DFPT Γ-point phonons, permittivity and Born charges with their ground state (20 atoms, 40 k-points, further k-points of its own for the field's response): 5.2 min on 4 vCPUs (AMD EPYC).", "pydefect, finite-size charge corrections, 155 runs: 2 to 3 s each on 4 vCPUs, summing to 5.4 min.", "Its runs, timed or not, include those on the perfect crystal, and any on an element, but not those behind its hull of competing phases."]}}